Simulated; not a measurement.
{"material": "amorphous Y₂O₃ on SiGe", "family": "amorphous insulators on silicon, germanium and other cubic channels", "design": {"channel": "SiGe", "host": "Y", "guest": null, "share": 0.3, "nitrogen": 0}, "what": "one periodic stack of amorphous Y₂O₃ and SiGe(001), with two interfaces", "formula": "Y46Ge44O85Si44", "method": "A stack is periodic, with two abrupt interfaces on SiGe(001), and has no native oxide, interlayer, hydrogen or fixed charge. The insulator has just enough extra anions to take the electrons of the faces' cut bonds. The channel is an unstrained, ordered cell of eight atoms, and not a random alloy. The insulator was melted and quenched between the faces by the learned potential PET-MAD, with every mass set to 25 u, under restraints that keep the channel whole, its back bonds free of anions, the anions apart and the film unpolarised. Then r²SCAN relaxed it for up to about eight steps at one k-point, with the channel's inner planes held, and lined up the two sides by the potentials at their atoms. The insulator's edges are medians over 6 cells of the glass alone, which PET-MAD quenched and r²SCAN relaxed. They are from PBE0 with 1/ε∞ of exact exchange, in one snapshot of PET-MAD's zero-point and 300 K vibrations. The channel's edges are HSE06's at r²SCAN's lattice, with the valence edge raised as spin–orbit coupling raises r²SCAN's. The code is our DFT code, but for the channel's lattice and spin–orbit shift and the glass's ε∞, which are VASP's.", "check_against_measurements": {"summary": "This method failed its check, against internal photoemission from one group on 12 channels and photoemission from seven groups on silicon. Between channels, a change in the insulator's conduction edge over the channel's valence edge was 0.68 eV off (root mean square), where 0.5 was allowed and predicting no change gives 0.70. A change of insulator was 0.69 eV off for electrons, against 0.64, and 0.87 for holes, against 0.92. Without silica, both were about twice as far off as predicting no change. Against internal photoemission, the conduction edges of insulators other than silica lay 0.5 eV too low on silicon, on average, and 0.5 eV too high on germanium. Barriers for holes were 0.7 eV too high on average, and Al₂O₃'s and HfO₂'s on silicon 0.9 to 2.3 eV too high. Nine of the alloy channels weren't compared, SiGe among them. The channel's gap, which the barrier for electrons subtracts, is unchecked, as are the density, the permittivity and the bonds.", "properties": {}}, "caveats": ["The potential feels no long-range field, and it sets where the ions near the interface end up, and so the interface's dipole. Melting eight pairs again in r²SCAN moved their mean barriers by up to 0.7 eV, and the standard errors leave that out.", "A stack has a gap if r²SCAN gives it over 0.3 eV at its one k-point. The others are averaged in, and the mean is unsound if they are the majority.", "By our own rule, a cell is partly crystallised if its cations' strongest Bragg peak is over half a perfect crystal's. Glassy ones have 0.15 to 0.4 of it, and some lie between.", "The hybrid's gaps of these glasses can miss those of real films by about 2 eV either way. Silica's is 9.9 eV against a measured 8.9 (Afanas'ev and Stesmans, 2000)."], "this_stack": {"electron_barrier_ev": 1.469, "hole_barrier_ev": 3.114, "r2scan_gap_at_one_k_point_ev": 0.944}, "mean_of_all_stacks": {"electron_barrier_ev": 1.813, "hole_barrier_ev": 2.77, "percent_with_a_gap": 100.0}, "partly_crystallised": false, "strongest_bragg_peak_of_the_cations": 0.243, "mean_atom_of_the_channel_faces": {"bonds_to_insulator_anions": 2.125, "bonds_to_insulator_cations": 0.0, "bonds_along_the_face": 0.0, "share_with_under_four_bonds": 0.0}, "largest_force_left_ev_angstrom": 0.07, "quench_ps": 14.1, "structure_from_learned_potential": {"lattice_angstrom": [[11.106, 0.0, 0.0], [0.0, 11.106, 0.0], [0.0, 0.0, 31.246]], "sites_fractional": [["Si", 0.0023, 0.9657, 0.4648], ["Ge", 0.2715, 0.2755, 0.446], ["Si", 0.0361, 0.5263, 0.4524], ["Ge", 0.2424, 0.7416, 0.4349], ["Si", 0.5317, 0.0186, 0.4454], ["Ge", 0.7385, 0.2304, 0.4426], ["Si", 0.4762, 0.4883, 0.4435], ["Ge", 0.7729, 0.7771, 0.4427], ["Si", 0.1239, 0.3843, 0.4027], ["Ge", 0.3813, 0.1222, 0.4032], ["Si", 0.1108, 0.886, 0.4008], ["Ge", 0.3825, 0.6227, 0.3949], ["Si", 0.6197, 0.3772, 0.4014], ["Ge", 0.8973, 0.1121, 0.4045], ["Si", 0.632, 0.8864, 0.3977], ["Ge", 0.8895, 0.6224, 0.4045], ["Si", 0.004, 0.2522, 0.3582], ["Ge", 0.2461, 0.003, 0.3573], ["Si", 0.0028, 0.7507, 0.3562], ["Ge", 0.2463, 0.4992, 0.3541], ["Si", 0.5023, 0.2494, 0.3566], ["Ge", 0.7572, 0.0115, 0.3548], ["Si", 0.5094, 0.7547, 0.3553], ["Ge", 0.7499, 0.5033, 0.3584], ["Si", 0.1223, 0.125, 0.311], ["Ge", 0.3778, 0.375, 0.311], ["Si", 0.1223, 0.625, 0.311], ["Ge", 0.3778, 0.875, 0.311], ["Si", 0.6223, 0.125, 0.311], ["Ge", 0.8778, 0.375, 0.311], ["Si", 0.6223, 0.625, 0.311], ["Ge", 0.8778, 0.875, 0.311], ["Si", 0.0027, 0.0, 0.2666], ["Ge", 0.2472, 0.25, 0.2666], ["Si", 0.0027, 0.5, 0.2666], ["Ge", 0.2472, 0.75, 0.2666], ["Si", 0.5027, 0.0, 0.2666], ["Ge", 0.7472, 0.25, 0.2666], ["Si", 0.5027, 0.5, 0.2666], ["Ge", 0.7472, 0.75, 0.2666], ["Si", 0.1223, 0.375, 0.2222], ["Ge", 0.3778, 0.125, 0.2222], ["Si", 0.1223, 0.875, 0.2222], ["Ge", 0.3778, 0.625, 0.2222], ["Si", 0.6223, 0.375, 0.2222], ["Ge", 0.8778, 0.125, 0.2222], ["Si", 0.6223, 0.875, 0.2222], ["Ge", 0.8778, 0.625, 0.2222], ["Si", 0.0027, 0.25, 0.1777], ["Ge", 0.2472, 0.0, 0.1777], ["Si", 0.0027, 0.75, 0.1777], ["Ge", 0.2472, 0.5, 0.1777], ["Si", 0.5027, 0.25, 0.1777], ["Ge", 0.7472, 0.0, 0.1777], ["Si", 0.5027, 0.75, 0.1777], ["Ge", 0.7472, 0.5, 0.1777], ["Si", 0.1223, 0.125, 0.1333], ["Ge", 0.3778, 0.375, 0.1333], ["Si", 0.1223, 0.625, 0.1333], ["Ge", 0.3778, 0.875, 0.1333], ["Si", 0.6223, 0.125, 0.1333], ["Ge", 0.8778, 0.375, 0.1333], ["Si", 0.6223, 0.625, 0.1333], ["Ge", 0.8778, 0.875, 0.1333], ["Si", 0.0048, 0.9985, 0.0895], ["Ge", 0.2429, 0.2518, 0.0902], ["Si", 0.0044, 0.5001, 0.0851], ["Ge", 0.2506, 0.7456, 0.0859], ["Si", 0.5092, 0.9943, 0.0877], ["Ge", 0.7517, 0.2466, 0.088], ["Si", 0.498, 0.5076, 0.0896], ["Ge", 0.7489, 0.7487, 0.0861], ["Si", 0.1232, 0.3672, 0.0406], ["Ge", 0.3809, 0.1299, 0.0502], ["Si", 0.1274, 0.8816, 0.0437], ["Ge", 0.3917, 0.6336, 0.0386], ["Si", 0.6248, 0.3854, 0.0492], ["Ge", 0.878, 0.1108, 0.0433], ["Si", 0.6173, 0.8634, 0.039], ["Ge", 0.8889, 0.6336, 0.0383], ["Si", 0.0196, 0.2147, 0.0], ["Ge", 0.2509, 0.0231, 0.001], ["Si", 0.0011, 0.7825, 0.9944], ["Ge", 0.2852, 0.4663, 0.9991], ["Si", 0.4996, 0.2603, 0.0098], ["Ge", 0.7679, 0.9685, 0.9918], ["Si", 0.5207, 0.7417, 0.9787], ["Ge", 0.7252, 0.5248, 0.9996], ["Y", 0.2571, 0.0937, 0.7313], ["O", 0.1114, 0.9044, 0.4936], ["Y", 0.7398, 0.2414, 0.9402], ["O", 0.4175, 0.6988, 0.9425], ["Y", 0.6216, 0.7278, 0.6205], ["O", 0.757, 0.7858, 0.8753], ["O", 0.9539, 0.8056, 0.8228], ["O", 0.3899, 0.381, 0.4634], ["O", 0.6795, 0.1053, 0.6964], ["O", 0.3215, 0.7673, 0.4835], ["O", 0.4703, 0.7893, 0.6652], ["Y", 0.5576, 0.0475, 0.5498], ["O", 0.3946, 0.7268, 0.5728], ["Y", 0.8075, 0.8545, 0.5425], ["O", 0.9315, 0.0891, 0.8464], ["O", 0.1354, 0.6349, 0.4613], ["O", 0.7032, 0.7429, 0.4922], ["Y", 0.5665, 0.733, 0.8878], ["Y", 0.8856, 0.1958, 0.5449], ["O", 0.4212, 0.8927, 0.8733], ["O", 0.0824, 0.7444, 0.9533], ["Y", 0.7655, 0.0553, 0.6317], ["O", 0.3308, 0.2736, 0.7386], ["O", 0.9988, 0.4719, 0.4979], ["Y", 0.0466, 0.1232, 0.9071], ["O", 0.9395, 0.1341, 0.6692], ["Y", 0.0908, 0.0438, 0.6342], ["O", 0.6262, 0.6352, 0.9741], ["O", 0.8874, 0.6203, 0.7386], ["O", 0.7398, 0.0399, 0.9414], ["O", 0.614, 0.0247, 0.8451], ["O", 0.7819, 0.4002, 0.6756], ["O", 0.3338, 0.4674, 0.8571], ["O", 0.5856, 0.5288, 0.8815], ["O", 0.2173, 0.9282, 0.7697], ["O", 0.7005, 0.2476, 0.7695], ["O", 0.1962, 0.5596, 0.5594], ["O", 0.9889, 0.0885, 0.4941], ["O", 0.7675, 0.2914, 0.4956], ["Y", 0.3589, 0.8901, 0.6149], ["O", 0.2329, 0.1779, 0.6628], ["O", 0.926, 0.3127, 0.7575], ["O", 0.7515, 0.0477, 0.5531], ["O", 0.6974, 0.4765, 0.5673], ["Y", 0.7824, 0.496, 0.8823], ["O", 0.4853, 0.3005, 0.6669], ["O", 0.9197, 0.9519, 0.6054], ["O", 0.1848, 0.6891, 0.866], ["O", 0.6604, 0.8731, 0.7666], ["Y", 0.2865, 0.6495, 0.8059], ["O", 0.2678, 0.5888, 0.6755], ["O", 0.9692, 0.3679, 0.5741], ["O", 0.7722, 0.5136, 0.8128], ["Y", 0.9769, 0.6134, 0.804], ["O", 0.3623, 0.5085, 0.7678], ["O", 0.4858, 0.6999, 0.8246], ["O", 0.5281, 0.5499, 0.4872], ["O", 0.1049, 0.4556, 0.8158], ["Y", 0.1446, 0.4918, 0.8866], ["O", 0.4113, 0.3554, 0.983], ["O", 0.3503, 0.0468, 0.5674], ["Y", 0.4549, 0.6112, 0.709], ["O", 0.2465, 0.9486, 0.6729], ["Y", 0.2185, 0.8018, 0.7172], ["Y", 0.9593, 0.7799, 0.894], ["Y", 0.5043, 0.7505, 0.5117], ["Y", 0.6049, 0.3797, 0.5209], ["O", 0.4517, 0.0491, 0.7459], ["O", 0.1476, 0.1681, 0.7917], ["O", 0.7548, 0.4378, 0.953], ["Y", 0.2855, 0.3433, 0.8018], ["Y", 0.5653, 0.9416, 0.6993], ["O", 0.976, 0.5693, 0.6299], ["Y", 0.8484, 0.815, 0.7238], ["Y", 0.4747, 0.8964, 0.7996], ["O", 0.3901, 0.7614, 0.7507], ["O", 0.5349, 0.2553, 0.5679], ["O", 0.7968, 0.7135, 0.5933], ["Y", 0.6399, 0.379, 0.6288], ["O", 0.978, 0.7242, 0.5447], ["O", 0.7284, 0.8507, 0.6703], ["O", 0.572, 0.8557, 0.9488], ["Y", 0.3372, 0.5665, 0.6082], ["Y", 0.7778, 0.9257, 0.8234], ["O", 0.603, 0.8504, 0.5638], ["O", 0.7842, 0.2373, 0.6074], ["Y", 0.8891, 0.5483, 0.5614], ["Y", 0.3944, 0.1947, 0.6159], ["Y", 0.995, 0.2769, 0.8197], ["O", 0.5271, 0.0266, 0.6272], ["O", 0.0895, 0.1606, 0.5767], ["Y", 0.9835, 0.769, 0.6163], ["O", 0.4956, 0.9493, 0.4892], ["O", 0.5934, 0.5003, 0.7395], ["Y", 0.5228, 0.0295, 0.9188], ["O", 0.2917, 0.3705, 0.6056], ["O", 0.5768, 0.1721, 0.9797], ["Y", 0.9404, 0.3332, 0.6439], ["O", 0.9423, 0.2368, 0.9563], ["O", 0.5267, 0.5547, 0.6387], ["O", 0.9581, 0.5844, 0.8801], ["O", 0.893, 0.8666, 0.972], ["Y", 0.267, 0.3647, 0.6814], ["O", 0.1055, 0.9387, 0.8854], ["O", 0.128, 0.1241, 0.9797], ["O", 0.3249, 0.9862, 0.9523], ["Y", 0.8459, 0.1487, 0.7323], ["Y", 0.782, 0.4454, 0.7444], ["Y", 0.544, 0.5111, 0.8075], ["Y", 0.4448, 0.4176, 0.9109], ["Y", 0.2645, 0.8219, 0.9113], ["O", 0.2214, 0.2412, 0.4991], ["Y", 0.1704, 0.737, 0.5319], ["O", 0.1646, 0.8685, 0.5905], ["O", 0.4887, 0.3134, 0.8083], ["O", 0.0233, 0.7895, 0.6863], ["Y", 0.1528, 0.3733, 0.5511], ["Y", 0.5319, 0.2394, 0.7333], ["O", 0.1308, 0.6646, 0.7601], ["Y", 0.1838, 0.0617, 0.5289], ["O", 0.2579, 0.4798, 0.9438], ["O", 0.112, 0.2837, 0.8801], ["O", 0.5497, 0.2412, 0.9005], ["O", 0.8775, 0.8853, 0.4703], ["Y", 0.0693, 0.9726, 0.8116], ["O", 0.7954, 0.3011, 0.8742], ["O", 0.6152, 0.1309, 0.4639], ["O", 0.0818, 0.3932, 0.6883], ["Y", 0.6416, 0.2197, 0.8366], ["O", 0.9029, 0.9771, 0.7624], ["Y", 0.0487, 0.5802, 0.6957]]}, "structure_after_r2scan": {"lattice_angstrom": [[11.106, 0.0, 0.0], [0.0, 11.106, 0.0], [0.0, 0.0, 31.246]], "sites_fractional": [["Si", 0.997, 0.9596, 0.4633], ["Ge", 0.2692, 0.2706, 0.445], ["Si", 0.033, 0.5201, 0.451], ["Ge", 0.2421, 0.7354, 0.4361], ["Si", 0.5292, 0.0131, 0.4449], ["Ge", 0.7345, 0.227, 0.4424], ["Si", 0.4748, 0.4819, 0.4432], ["Ge", 0.7689, 0.7726, 0.4422], ["Si", 0.122, 0.3783, 0.4023], ["Ge", 0.3788, 0.118, 0.4032], ["Si", 0.1127, 0.8795, 0.4024], ["Ge", 0.382, 0.6199, 0.3956], ["Si", 0.6188, 0.3738, 0.4015], ["Ge", 0.8932, 0.1096, 0.4051], ["Si", 0.6304, 0.8818, 0.3975], ["Ge", 0.886, 0.6201, 0.4046], ["Si", 0.9996, 0.2486, 0.3577], ["Ge", 0.2437, 0.9991, 0.3571], ["Si", 0.0017, 0.7488, 0.3564], ["Ge", 0.2447, 0.4965, 0.3542], ["Si", 0.5001, 0.2475, 0.3564], ["Ge", 0.7547, 0.0091, 0.3545], ["Si", 0.507, 0.7524, 0.355], ["Ge", 0.7482, 0.5009, 0.3579], ["Si", 0.1223, 0.125, 0.311], ["Ge", 0.3778, 0.375, 0.311], ["Si", 0.1223, 0.625, 0.311], ["Ge", 0.3778, 0.875, 0.311], ["Si", 0.6223, 0.125, 0.311], ["Ge", 0.8778, 0.375, 0.311], ["Si", 0.6223, 0.625, 0.311], ["Ge", 0.8778, 0.875, 0.311], ["Si", 0.0027, 0.0, 0.2666], ["Ge", 0.2472, 0.25, 0.2666], ["Si", 0.0027, 0.5, 0.2666], ["Ge", 0.2472, 0.75, 0.2666], ["Si", 0.5027, 0.0, 0.2666], ["Ge", 0.7472, 0.25, 0.2666], ["Si", 0.5027, 0.5, 0.2666], ["Ge", 0.7472, 0.75, 0.2666], ["Si", 0.1223, 0.375, 0.2222], ["Ge", 0.3778, 0.125, 0.2222], ["Si", 0.1223, 0.875, 0.2222], ["Ge", 0.3778, 0.625, 0.2222], ["Si", 0.6223, 0.375, 0.2222], ["Ge", 0.8778, 0.125, 0.2222], ["Si", 0.6223, 0.875, 0.2222], ["Ge", 0.8778, 0.625, 0.2222], ["Si", 0.0027, 0.25, 0.1777], ["Ge", 0.2472, 0.0, 0.1777], ["Si", 0.0027, 0.75, 0.1777], ["Ge", 0.2472, 0.5, 0.1777], ["Si", 0.5027, 0.25, 0.1777], ["Ge", 0.7472, 0.0, 0.1777], ["Si", 0.5027, 0.75, 0.1777], ["Ge", 0.7472, 0.5, 0.1777], ["Si", 0.1223, 0.125, 0.1333], ["Ge", 0.3778, 0.375, 0.1333], ["Si", 0.1223, 0.625, 0.1333], ["Ge", 0.3778, 0.875, 0.1333], ["Si", 0.6223, 0.125, 0.1333], ["Ge", 0.8778, 0.375, 0.1333], ["Si", 0.6223, 0.625, 0.1333], ["Ge", 0.8778, 0.875, 0.1333], ["Si", 0.0051, 0.9977, 0.0902], ["Ge", 0.2425, 0.2521, 0.0906], ["Si", 0.0024, 0.5, 0.0858], ["Ge", 0.2515, 0.7438, 0.0862], ["Si", 0.5064, 0.9965, 0.0874], ["Ge", 0.7501, 0.2487, 0.0885], ["Si", 0.4959, 0.5074, 0.0896], ["Ge", 0.7465, 0.7515, 0.0856], ["Si", 0.1235, 0.369, 0.0414], ["Ge", 0.3735, 0.1267, 0.0489], ["Si", 0.1246, 0.8771, 0.0441], ["Ge", 0.3917, 0.6338, 0.0372], ["Si", 0.6196, 0.3828, 0.0488], ["Ge", 0.8805, 0.115, 0.0456], ["Si", 0.6186, 0.8725, 0.0371], ["Ge", 0.8822, 0.629, 0.0387], ["Si", 0.0149, 0.2223, 0.0018], ["Ge", 0.2352, 0.0239, 0.0003], ["Si", 0.9976, 0.7732, 0.9964], ["Ge", 0.2834, 0.4657, 0.9989], ["Si", 0.4952, 0.2554, 0.0091], ["Ge", 0.7816, 0.9738, 0.9928], ["Si", 0.5185, 0.7557, 0.9804], ["Ge", 0.7125, 0.5291, 0.9995], ["Y", 0.2453, 0.0804, 0.7315], ["O", 0.1021, 0.8954, 0.4946], ["Y", 0.7305, 0.2435, 0.9442], ["O", 0.4073, 0.7148, 0.9461], ["Y", 0.6079, 0.7127, 0.6189], ["O", 0.7422, 0.7677, 0.876], ["O", 0.9392, 0.794, 0.824], ["O", 0.3865, 0.3753, 0.4626], ["O", 0.6706, 0.0916, 0.6963], ["O", 0.3157, 0.7591, 0.4861], ["O", 0.4617, 0.7748, 0.666], ["Y", 0.5513, 0.0338, 0.551], ["O", 0.4068, 0.7111, 0.5759], ["Y", 0.8015, 0.8422, 0.5427], ["O", 0.906, 0.077, 0.844], ["O", 0.1318, 0.6285, 0.4603], ["O", 0.6988, 0.7338, 0.4913], ["Y", 0.5499, 0.7248, 0.89], ["Y", 0.8793, 0.183, 0.5445], ["O", 0.3947, 0.8845, 0.8721], ["O", 0.0734, 0.7298, 0.9545], ["Y", 0.7598, 0.0411, 0.6322], ["O", 0.3199, 0.2602, 0.738], ["O", 0.9973, 0.4651, 0.497], ["Y", 0.9924, 0.1083, 0.9108], ["O", 0.9316, 0.1187, 0.6694], ["Y", 0.0814, 0.0278, 0.634], ["O", 0.6219, 0.6456, 0.9729], ["O", 0.8754, 0.6036, 0.7401], ["O", 0.7915, 0.052, 0.942], ["O", 0.5974, 0.0082, 0.8449], ["O", 0.7716, 0.3808, 0.677], ["O", 0.3124, 0.4545, 0.857], ["O", 0.5656, 0.5188, 0.8827], ["O", 0.2004, 0.9174, 0.7705], ["O", 0.6883, 0.2302, 0.7708], ["O", 0.1964, 0.5488, 0.5578], ["O", 0.987, 0.0836, 0.4926], ["O", 0.7629, 0.2835, 0.4962], ["Y", 0.3487, 0.8741, 0.6162], ["O", 0.2228, 0.1628, 0.662], ["O", 0.9127, 0.3, 0.7582], ["O", 0.7461, 0.036, 0.5535], ["O", 0.6875, 0.4601, 0.5682], ["Y", 0.7641, 0.4899, 0.8827], ["O", 0.475, 0.2826, 0.6666], ["O", 0.9127, 0.9347, 0.606], ["O", 0.1655, 0.6796, 0.867], ["O", 0.6486, 0.8575, 0.7664], ["Y", 0.2735, 0.637, 0.8086], ["O", 0.2576, 0.5719, 0.6759], ["O", 0.9626, 0.3555, 0.5733], ["O", 0.7485, 0.4985, 0.8133], ["Y", 0.9665, 0.6017, 0.8053], ["O", 0.3495, 0.4985, 0.7687], ["O", 0.4707, 0.6889, 0.8264], ["O", 0.5251, 0.5401, 0.4879], ["O", 0.09, 0.441, 0.8172], ["Y", 0.1244, 0.4719, 0.8884], ["O", 0.4081, 0.3517, 0.9822], ["O", 0.3381, 0.0294, 0.5684], ["Y", 0.4419, 0.5986, 0.7094], ["O", 0.2353, 0.9345, 0.6742], ["Y", 0.2031, 0.7891, 0.7192], ["Y", 0.9449, 0.7656, 0.8954], ["Y", 0.5007, 0.7406, 0.5116], ["Y", 0.5962, 0.3657, 0.5208], ["O", 0.4399, 0.0354, 0.7457], ["O", 0.1368, 0.1571, 0.7932], ["O", 0.7393, 0.4417, 0.9528], ["Y", 0.2746, 0.333, 0.8006], ["Y", 0.556, 0.9288, 0.6989], ["O", 0.9643, 0.5502, 0.6307], ["Y", 0.8357, 0.7997, 0.7247], ["Y", 0.4613, 0.8826, 0.7994], ["O", 0.3761, 0.7492, 0.7514], ["O", 0.5254, 0.2409, 0.5678], ["O", 0.7863, 0.6974, 0.5932], ["Y", 0.6297, 0.3631, 0.6296], ["O", 0.9669, 0.7086, 0.5448], ["O", 0.7184, 0.8365, 0.6706], ["O", 0.5674, 0.8664, 0.9462], ["Y", 0.3302, 0.5533, 0.6085], ["Y", 0.7641, 0.9113, 0.8236], ["O", 0.6016, 0.8408, 0.5628], ["O", 0.778, 0.2238, 0.6077], ["Y", 0.8768, 0.5338, 0.5608], ["Y", 0.3834, 0.1805, 0.6154], ["Y", 0.9847, 0.2627, 0.8202], ["O", 0.5172, 0.0117, 0.6269], ["O", 0.0796, 0.1427, 0.5761], ["Y", 0.9731, 0.7501, 0.6174], ["O", 0.4922, 0.943, 0.4887], ["O", 0.5784, 0.4824, 0.7393], ["Y", 0.4845, 0.0227, 0.915], ["O", 0.2811, 0.3576, 0.6053], ["O", 0.5716, 0.1655, 0.9786], ["Y", 0.9309, 0.3204, 0.6434], ["O", 0.931, 0.2575, 0.9613], ["O", 0.5169, 0.5383, 0.6399], ["O", 0.9431, 0.5706, 0.88], ["O", 0.891, 0.8574, 0.974], ["Y", 0.256, 0.3498, 0.6803], ["O", 0.0768, 0.9307, 0.8884], ["O", 0.1114, 0.1226, 0.9796], ["O", 0.3052, 0.9834, 0.951], ["Y", 0.8351, 0.1353, 0.7328], ["Y", 0.768, 0.4299, 0.7456], ["Y", 0.5322, 0.5005, 0.8079], ["Y", 0.4275, 0.4004, 0.9093], ["Y", 0.243, 0.8114, 0.9135], ["O", 0.2193, 0.2344, 0.4984], ["Y", 0.1568, 0.7253, 0.5316], ["O", 0.1578, 0.8356, 0.594], ["O", 0.4767, 0.303, 0.8087], ["O", 0.0109, 0.7709, 0.6874], ["Y", 0.1447, 0.3663, 0.5494], ["Y", 0.5208, 0.2267, 0.7338], ["O", 0.1185, 0.6498, 0.7618], ["Y", 0.1782, 0.0554, 0.5267], ["O", 0.2511, 0.4741, 0.9434], ["O", 0.0732, 0.2698, 0.8843], ["O", 0.5196, 0.2231, 0.8986], ["O", 0.8709, 0.8807, 0.47], ["Y", 0.055, 0.9621, 0.8141], ["O", 0.7722, 0.292, 0.8778], ["O", 0.6132, 0.1252, 0.463], ["O", 0.0715, 0.3773, 0.6887], ["Y", 0.6283, 0.2048, 0.8379], ["O", 0.8913, 0.962, 0.7621], ["Y", 0.037, 0.5634, 0.6974]]}, "definitions": "The barrier for holes is the channel's valence edge less the insulator's, and that for electrons is the insulator's conduction edge less the channel's. By our own rule, the glass's valence edge passes over one filled level for every 20 anions, which in oxides usually puts it 0.2 to 0.7 eV under the highest, and with nitrogen can put it further. Its conduction edge passes over up to as many empty levels that are spread over fewer than ten atoms.", "run_times": ["r²SCAN and HSE06 on the channel's crystal in our DFT code (8 atoms): 40 s on 16 vCPUs (AMD EPYC).", "melt, quench and vibrations of the glass with PET-MAD, 6 runs (100 atoms): 794 to 1,457 s each on 4 vCPUs (AMD EPYC, Intel Xeon).", "r²SCAN relaxation of the glass in our DFT code, 6 runs (100 atoms): 71 to 793 s each on 16 vCPUs (AMD EPYC, Intel Xeon).", "levels of the glass in our DFT code, once with HSE06 and twice with dielectric-dependent PBE0, 6 runs (100 atoms): 268 to 374 s each on 16 vCPUs (AMD EPYC, Intel Xeon).", "melt and quench of the insulator on the channel with PET-MAD, 10 runs (219 atoms): 549 to 1,257 s each on 16 vCPUs (AMD EPYC, Intel Xeon).", "r²SCAN relaxation of the stack in our DFT code, 10 runs (219 atoms): 141 to 454 s each on 16 vCPUs (AMD EPYC, Intel Xeon)."]}